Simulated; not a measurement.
{"formula": "BaO", "space_group": "Fm-3m", "property": "the optical frequencies, with the atoms that move in each", "method": {"name": "lattice dynamics at Γ, starting from the crystal as relaxed in revPBE", "program": "our DFT code", "run_in": "revPBE", "as_run": ["Our DFT code calculated the vibrations at Γ by perturbation theory in revPBE, for the relaxed crystal."], "in_general": "The harmonic frequencies at the zone centre of the primitive cell are calculated in the ground state's own method and magnetic order, for a metal or an insulator. They leave out the longitudinal shift, anharmonicity and the rest of the zone, so they can't show that a crystal is stable. Against 15 or more crystals' measurements, r²SCAN's and HSE06's highest frequency was typically 2 or 3% off, more if soft. Our DFT code gives the force constants, or VASP the forces on displaced atoms, from which our own scripts take them. The scripts impose the crystal's symmetry and the acoustic sum rule, and find the modes."}, "notes": ["Our DFT code calculated the vibrations at Γ by perturbation theory in revPBE, for the relaxed crystal."], "values": {"lowest_optical_vibration_at_Γ_in_cm⁻¹": 55, "highest_vibration_at_Γ_without_the_longitudinal_shift_in_cm⁻¹": 55}, "structure": {"cell": {"a": 5.623}, "sites": [["Ba", "4a", 0, 0, 0], ["O", "4b", 0.5, 0.5, 0.5]], "relaxed_in": "revPBE", "starting_structure": "a measured one from the Crystallography Open Database"}, "notes_on_the_results": {"notes": ["Optical vibrations at Γ in cm⁻¹: 55 (×3). Its kinetic energy is 90% O and 10% Ba. In a polar crystal these are the transverse frequencies.", "Each element's frequency in cm⁻¹, if one of its atoms moved in every primitive cell, all in step, with the other atoms held, as a root mean square over sites and directions: Ba 18 and O 52. That leaves out the forces between an atom and its own copies, the nearest 4.0 Å away, so an atom that moved alone could be far faster. The root mean square of all the frequencies at Γ, with the three acoustic ones as zero, is 39 cm⁻¹."]}, "run_times": {"this_calculation": ["Our DFT code, revPBE DFPT Γ-point phonons with their ground state (2 atoms, 7×7×7 k-mesh): 2 s on 4 vCPUs (Intel Xeon)."]}}